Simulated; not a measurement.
{"formula": "VO2F", "space_group": "Cc", "property": "dielectric response", "method": {"name": "r²SCAN perturbation theory, at 0 K", "program": "dft", "known_error": "In our tests against measurements, in r²SCAN, electronic permittivities under 5, in transition metals' compounds, were typically 10% off (4 crystals), and static ones from 20 to 40 were 16% off (20, mostly measured at room temperature)."}, "notes": ["The indices and the reflectance, at normal incidence, hold well below the gap and above the vibrations, and the polarisability is by Clausius and Mossotti's relation. A single permittivity is a mean over directions, and the single index and the reflectance follow from the mean electronic permittivity. The principal indices are listed lowest first, and the birefringence is their spread.", "Tensors have x along a and y in the plane of a and b, and a Born tensor is that of the atom at its site's listed position, with a row for each direction of the field. An element's sites are numbered in the structure's order.", "The listed frequencies are harmonic, at Γ and transverse, with each degenerate set given once. Stability away from Γ wasn't calculated.", "The static permittivity is for a cell that keeps its shape, so it leaves out any part from a piezoelectric strain.", "The remaining notes are on the crystal's structure and ground state.", "The gap in r²SCAN is typically 20 to 30% too narrow, by our tests."], "caution": "Some of these results are doubtful; see the notes after them.", "structure": {"cell": {"a": 8.98, "b": 4.993, "c": 5.162, "beta": 122.59}, "sites": [["V", "4a", 0, 0.2336, 0], ["O", "4a", -0.0011, 0.0371, 0.7016], ["O", "4a", 0.2006, 0.3321, 0.1955], ["F", "4a", 0.4137, 0.0355, 0.6915]], "relaxed_in": "r²SCAN", "starting_structure": "a calculated one from the Materials Project"}, "values": {"static_permittivity": 28.9, "electronic_permittivity": 4.88, "ionic_permittivity": 24.0, "refractive_index": 2.21, "principal_refractive_indices": [1.966, 2.125, 2.5], "birefringence": 0.533, "reflectance_below_the_gap": 0.142, "electronic_polarisability_Å3_per_formula_unit": 6.56, "static_permittivity_tensor": [[25.7, 0, -26.9], [0, 17.1, 0], [-26.9, 0, 43.8]], "electronic_permittivity_tensor": [[4.67, 0, -1.13], [0, 4.52, 0], [-1.13, 0, 5.45]], "born_charges_e": [{"site": "V", "mean": 6.0, "tensor": [[5.58, 1.01, -1.67], [-0.67, 5.91, 0.28], [-1.68, -0.12, 6.51]]}, {"site": "O1", "mean": -2.86, "tensor": [[-2.04, 2.24, 2.17], [1.13, -2.79, -1.78], [1.99, -3.05, -3.75]]}, {"site": "O2", "mean": -1.57, "tensor": [[-2.39, -0.41, -1.07], [-0.87, -0.99, -0.63], [-0.84, -0.22, -1.33]]}, {"site": "F", "mean": -1.57, "tensor": [[-1.16, -0.61, 0.57], [-0.82, -2.13, 1.14], [0.54, 0.82, -1.42]]}], "infrared_active_frequencies_cm-1": [81, 98, 166, 187, 187, 253, 271, 273, 293, 371, 374, 387, 406, 407, 454, 456, 518, 611, 876, 934, 1047], "permittivity_that_each_adds": [0.57, 0.25, 4.03, 0.03, 9.16, 0.56, 2.58, 0.06, 2.16, 0.46, 0.55, 0.01, 0.19, 0.08, 0.81, 0.6, 0.0, 1.23, 0.34, 0.32, 0.0], "other_optical_frequencies_cm-1": [], "highest_polar_longitudinal_frequency_cm-1": 1049}, "ground_state": {"method": "r²SCAN", "program": "dft", "energy_above_hull_meV_per_atom": 4, "magnetic_order": "none"}, "notes_on_the_results": {"notes": ["The k-mesh may be coarse for the vibrations. It wasn't refined further, since a small error in their forces would change the static permittivity by under 4%.", "Of the 24.0 that the ions add to the mean permittivity, 9.16 comes from the vibration at 187 cm⁻¹ (kinetic energy 56% O, 24% V and 20% F), 4.03 from that at 166 cm⁻¹ (45% F, 41% O and 13% V) and 2.58 from that at 271 cm⁻¹ (77% O and 16% V). The lowest vibration that adds 0.1 or more is at 81 cm⁻¹ (49% F and 47% O), and adds 0.57. The polar vibrations' mean frequency, weighted by what each adds and taken over inverse squares, is 198 cm⁻¹.", "The lowest optical vibration's kinetic energy is 49% F and 47% O, and the highest one's 83% O and 16% V."]}, "run_times": {"this_property": ["r²SCAN DFPT Γ-point phonons, permittivity and Born charges with their ground state (8 atoms, 144 k-points, further k-points of its own for the field's response): 34 s on 16 vCPUs (AMD EPYC)."]}}